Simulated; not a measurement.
{"formula": "Mn2P4O13", "space_group": "P2_1/c", "property": "magnetic ground state among collinear orders", "method": {"name": "r²SCAN+U (U = 1.7 eV on Mn)", "program": "dft", "known_error": "On oxides and halides with a U in our tests, it told rightly whether a magnet has a net moment or is an antiferromagnet in 158 of 184, missed measured ordered moments by 0.3 μB on average, and gave an order to 10 of 11 that really have none. Its competing phases and elements may have used any of our builds. Put on one zero, their energies agreed within 0.13 meV per atom in nine of ten, but about one magnetic run in fifty ended in another state."}, "notes": ["The moments are spins alone, and a site's is that within a sphere whose radius is about 0.4 of its atom's shortest bond.", "A label such as Mn1 counts that element's sites, in the structure's order.", "In our tests on oxides, the gap in r²SCAN with a U missed measured ones by 0.5 eV on average, and was about as often too wide as too narrow."], "caution": "Some of these results are doubtful; see the notes after them.", "values": {"magnetic_order": "antiferromagnetic", "kind_of_order_is_decided_in_this_method": true, "net_moment_μB_per_formula_unit": 0.0, "site_moments_μB": {"Mn1": [3.35, -3.35], "Mn2": [3.31, -3.31], "O4": [0.04, -0.04], "O10": [0.04, -0.04]}, "list_of_orders": [{"order": "the ground state's order (spins opposed in none of the Mn1–Mn2 pairs at 3.37 Å, all of the Mn1–Mn1 pairs at 4.58 Å and all at 5.67 Å)", "energy_meV_per_magnetic_atom": -2.6}, {"order": "spins opposed in none of the Mn1–Mn2 pairs at 3.37 Å, all of the Mn1–Mn1 pairs at 4.58 Å and none at 5.67 Å", "energy_meV_per_magnetic_atom": -2.5}, {"order": "spins opposed in all of the Mn1–Mn2 pairs at 3.37 Å, all of the Mn1–Mn1 pairs at 4.58 Å and none at 5.67 Å", "energy_meV_per_magnetic_atom": -0.9}, {"order": "parallel spins", "energy_meV_per_magnetic_atom": 0}]}, "structure": {"cell": {"a": 8.396, "b": 8.876, "c": 13.263, "beta": 108.61}, "sites": [["Mn", "4e", 0.033, 0.0063, 0.2194], ["Mn", "4e", 0.4398, 0.5035, 0.7299], ["P", "4e", 0.1623, 0.7353, 0.9272], ["P", "4e", 0.2343, 0.699, 0.1586], ["P", "4e", 0.2685, 0.2234, 0.843], ["P", "4e", 0.479, 0.2516, 0.0682], ["O", "4e", 0.0486, 0.6298, 0.4055], ["O", "4e", 0.1258, 0.6109, 0.8481], ["O", "4e", 0.1121, 0.1493, 0.8541], ["O", "4e", 0.1274, 0.6226, 0.2128], ["O", "4e", 0.1555, 0.6618, 0.0337], ["O", "4e", 0.2259, 0.1392, 0.2681], ["O", "4e", 0.2399, 0.6266, 0.6657], ["O", "4e", 0.3502, 0.703, 0.4527], ["O", "4e", 0.3603, 0.1961, 0.4564], ["O", "4e", 0.3859, 0.1168, 0.8179], ["O", "4e", 0.4145, 0.644, 0.1907], ["O", "4e", 0.4003, 0.1164, 0.1008], ["O", "4e", 0.4845, 0.6126, 0.8624]], "relaxed_in": "r²SCAN+U (U = 1.7 eV on Mn)", "starting_structure": "a calculated one from the Materials Project"}, "ground_state": {"method": "r²SCAN+U", "program": "dft", "energy_above_hull_meV_per_atom": 10}, "notes_on_the_results": {"notes": ["By their coarse meshes of k-points, the list's energies can be several meV off.", "Learned potentials relaxed some other structures of this formula and put them higher, and DFT didn't calculate them, so one may still be lower.", "Spins are parallel out to 4.55 Å, and opposed in all of the Mn1–Mn1 pairs at 4.58 Å and in all of the Mn1–Mn2 pairs at 5.03 Å.", "This is the lowest state found from 51 collinear starts. The list's distances and energies, per Mn, are from rougher runs with fewer k-points, on the structure relaxed from parallel spins. With the full k-points, and relaxed only where that promised a gain, this state lies 2.6 meV per Mn below parallel spins. Relaxing this order promised next to no gain, so its structure is the one to which the parallel start relaxed. The list leaves out further states, from −0.7 up.", "The electrons with a U may settle in several states, and this is the lowest that a search found in this cell."]}}